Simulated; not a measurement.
{"formula": "Al2Cr4Se9", "space_group": "P-3c1", "property": "band gap", "method": {"name": "HSE06, without phonons or spin–orbit coupling", "program": "dft", "known_error": "In our tests on 44 magnetic insulators of 3d metals, HSE06 missed the measured gap, mostly an edge of absorption, by 0.7 eV on average, and was usually too wide."}, "notes": ["The least direct gap is taken within one spin.", "HSE06 can open a false gap in a magnetic chalcogenide, pnictide or intermetallic compound of V, Cr, Fe, Co or Ni that is really a metal, or make a real gap far too wide: in one of our tests three times the measured one.", "The remaining notes are on the crystal's structure and ground state.", "r²SCAN can choose the wrong magnetic order, or give one to a crystal that really has none."], "caution": "The crystal's structure or ground state is in some doubt; see the notes after the results.", "values": {"band_gap_eV": 0.76, "gap_type": "indirect", "valence_top_at": "Γ", "conduction_bottom_at": "K", "least_direct_gap_eV": 1.26, "least_direct_gap_at": "Γ"}, "structure": {"cell": {"a": 6.386, "c": 17.167}, "sites": [["Al", "4c", 0, 0, 0.1531], ["Cr", "4d", "1/3", "2/3", 0.012], ["Cr", "4d", "1/3", "2/3", 0.321], ["Se", "6f", 0.3083, 0, 0.25], ["Se", "12g", 0.0257, 0.3593, 0.9168]], "relaxed_in": "r²SCAN", "starting_structure": "a calculated one from the Alexandria database"}, "ground_state": {"method": "r²SCAN", "program": "dft", "energy_above_hull_meV_per_atom": 66, "band_gap_eV": 0.45, "magnetic_order": "ferromagnetic"}, "notes_on_the_results": {"notes": ["Both edges belong to the majority spin.", "The remaining notes are on the crystal's structure and ground state.", "The gap depends on the magnetic order: on the k-points of the final runs in r²SCAN, an order with opposed spins at +15.2 meV per Cr has a gap about 0.5 eV wider than the given order's."]}, "run_times": {"this_property": ["HSE06 single point with band energies, 2 runs (30 atoms, 9 k-points, bands at 5 k-points, spin-polarised): 1.7 to 2.1 min each on 32 vCPUs (Intel Xeon).", "PBEsol+U single point, 6 runs (30 atoms, 9 k-points, spin-polarised): 23 to 57 s each on 4 vCPUs (Intel Xeon), summing to 4.5 min.", "PBEsol+U search for the lowest filling of the orbitals (30 atoms, 9 k-points, spin-polarised, light settings): 65 s on 4 vCPUs (Intel Xeon).", "Together these used 2.4 vCPU-hours."]}}